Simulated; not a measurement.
{"step": "CH2NH* → CH2N* + H*", "face": "MnP-type RhSi(011)", "about": "Part of a network of reactions for the thermal atomic layer deposition of RhSi on itself. The slab was cut from the crystal at rev-vdW-DF2's lattice (a = 5.570, b = 3.107, c = 6.393 Å), and is 7.0 Å thick, with its lowest 50% of atoms held and Si outermost. In rev-vdW-DF2 it had the lowest surface energy of 38 endings of 9 low-index faces that aren't polar, each in its smallest cell, at chemical potentials midway between those of the film's equilibria with its two neighbouring solids. In rev-vdW-DF2's tests of this slab with Cl, CO and an adatom, a finer k-mesh than the energies' moved an energy of adsorption by up to 0.02 eV (1.2%), and more held layers by 0.05 eV (3.8%), where the percentages are of those energies' mean size. The film is taken to be this form of the crystal, though it may grow in another, or be amorphous.", "method": "Plane-wave PAW DFT in our DFT code. rev-vdW-DF2 made the structures and vibrations, from starts that learned potentials proposed, and r²SCAN+rVV10, optB88-vdW and RPBE are single points on those structures. optB88-vdW is close kin to rev-vdW-DF2, so their agreement shows little, and RPBE has no dispersion, so it binds large fragments too weakly. A star marks what is adsorbed. Each fragment is alone in its cell on a clean face, where a film that grows is crowded and rough. Energies are electronic, with no zero-point energy unless they say so. The slab is Rh48Si48, with its lowest 48 atoms held, in a cell of 1.58 nm² by 25 Å, with a dipole correction. Its k-mesh is 2×2 shifted for structures and 2×2 shifted for energies, which are extrapolated from a Gaussian smearing of 0.2 eV. Each energy had a search for lower electronic states. rev-vdW-DF2's also tested for a magnet, and the other methods have spin only where it found one. Wavenumbers are with the slab held still, so by the reduced mass the stretch of a bond to one of its atoms is too low, by up to about half where that atom is much the lighter. Reactants and products are each at their lowest found, and apart, from runs that aren't among those timed here. Free molecules and solids were relaxed in rev-vdW-DF2 too, in cells and meshes of their own, and each method has one cutoff for them and the slab. Atoms count as bonded within 1.22 times the sum of their covalent radii plus 0.1 Å, and hollows of different stacking aren't told apart.", "search": "The learned potential PET-MAD began 18 scans and 40 guesses with the bonds half made, and refined the lowest, which it also tried at 24 other places. Another learned potential climbed from 32 copies of the lowest tops. DFT tried 4 of the lowest paths, and a lower one may exist. Moves between sites and conformers are taken to be faster than the step. One calculator jumped between all these structures, which is the likely cause of any warning on its trajectory's energy.", "known_errors": ["Against 15 barriers of small molecules on Ru, Rh, Ir and NiAl, derived from measurements (three are those of functionals that match molecular beams, one of them RPBE), the mean absolute error was 0.41 eV (46% of the mean size) in rev-vdW-DF2, 0.50 (55%) in r²SCAN+rVV10, 0.35 (39%) in optB88-vdW and 0.16 (18%) in RPBE. On average rev-vdW-DF2 put the 7 from the gas 0.56 eV (77%) too low, the 5 splittings on the surface 0.29 eV (31%) too low and the 3 recombinations 0.28 eV (22%) too high. In rev-vdW-DF2, 29 differences between them of over 0.2 eV (0.87 on average) were 58% off, and 86% had the right sign. So rev-vdW-DF2 missed our pass mark (0.2 eV and 25%, with differences under 50% off and 85% right in sign). RPBE met it. Trends between faces are barely tested. No measured case had a halogen, a precursor or a large ligand, or was on Mo or a silicide.", "A random 162 steps were searched again on PET-MAD alone, about three times as hard and from another seed. In rev-vdW-DF2 its top was over 0.1 eV lower (about 14% of a typical barrier) in 24, and that much higher in 11. Only 10 of the lower ones were converged saddles that lead to the products, and those were at most 0.5 eV lower.", "As a test of the program alone, VASP made r²SCAN+rVV10 single points on the same structures for 1099 steps of smaller fragments without spin. Its barriers differed from our DFT code's by a mean 0.004 eV (0.6% of their mean size), and by at most 0.03."], "outcome": "The top is a saddle that was converged on DFT's forces, with a negative curvature along its mode. DFT relaxations from its two sides gave the structures before and after it. Those could stop at 0.05 eV/Å, so either may be a shelf and no true minimum.", "top_above_the_reactants_eV": {"rev-vdW-DF2": 1.04, "r²SCAN+rVV10": 1.14, "optB88-vdW": 1.04, "RPBE": 0.9, "range": "0.24 eV, 23% of their mean size (0.10 eV without RPBE)"}, "top_above_the_free_molecule_eV": {"rev-vdW-DF2": -0.46, "r²SCAN+rVV10": -0.55, "optB88-vdW": -0.43, "RPBE": 0.1, "range": "0.65 eV, 169% of their mean size (0.12 eV without RPBE)", "signs": "differ, but only by RPBE's"}, "reaction_energy_eV": {"rev-vdW-DF2": 0.37, "r²SCAN+rVV10": 0.39, "optB88-vdW": 0.25, "RPBE": 0.14, "range": "0.25 eV, 87% of their mean size (0.14 eV without RPBE)", "signs": "agree"}, "rates": {"about": "By transition-state theory, at kT/h over the highest in free energy of the top and the two sides, with no tunnelling, diffusion or count of equivalent paths. Where two fragments meet, a constant is per site, and is to be multiplied by both coverages. The adsorbate's atoms vibrate harmonically on a rigid slab, with imaginary modes and those under 50 cm⁻¹ raised to that, which understates the entropy of what is loosely bound.", "°C": [200, 300, 400], "forward": {"rev-vdW-DF2_zero_point_change_to_the_top_eV": -0.22, "rev-vdW-DF2_prefactor_over_the_top_at_300_°C_per_s": "8.9e+13", "log10_rate_constant_per_s": {"rev-vdW-DF2": [5.1, 6.8, 7.9], "r²SCAN+rVV10": [4.0, 5.9, 7.2], "optB88-vdW": [5.1, 6.7, 7.9], "RPBE": [6.6, 8.0, 9.0], "range": [2.6, 2.1, 1.8], "range_without_RPBE": [1.1, 0.9, 0.7]}}, "backward": {"rev-vdW-DF2_zero_point_change_to_the_top_eV": -0.06, "rev-vdW-DF2_prefactor_over_the_top_at_300_°C_per_s": "3.0e+12", "log10_rate_constant_per_s": {"rev-vdW-DF2": [6.1, 7.2, 8.0], "r²SCAN+rVV10": [5.1, 6.4, 7.4], "optB88-vdW": [4.7, 6.0, 7.0], "RPBE": [5.0, 6.4, 7.3], "range": [1.4, 1.2, 1.0], "range_without_RPBE": [1.4, 1.2, 1.0]}}, "from_the_gas": {"about": "Of an ideal gas that is trapped at every collision, and then either leaves or takes this step, on 15 sites a nm².", "collisions_per_site_and_s_at_10_Pa": [15000.0, 14000.0, 13000.0], "log10_chance_per_collision": {"rev-vdW-DF2": [0.0, 0.0, -0.1], "r²SCAN+rVV10": [0.0, 0.0, 0.0], "optB88-vdW": [0.0, 0.0, -0.1], "RPBE": [-3.6, -3.5, -3.5], "range": [3.6, 3.5, 3.5], "range_without_RPBE": [0.0, 0.0, 0.1]}}}, "in_rev-vdW-DF2": {"apart": {"CH2NH*": "C to 1 Si; N to 1 Rh and 1 Si", "CH2N*": "N to 1 Si", "H*": "H to 1 Si"}, "along_the_path": {"before": {"eV_against_the_top_on_the_structures_mesh": -0.95, "parting_N4–H5_Å": 1.03, "bonded": "N to 1 Si"}, "top": {"eV_against_the_top_on_the_structures_mesh": 0.0, "parting_N4–H5_Å": 1.44, "bonded": "N to 1 Si; H to 1 Rh"}, "after": {"eV_against_the_top_on_the_structures_mesh": -0.64, "parting_N4–H5_Å": 3.01, "bonded": "N to 1 Si; H to 2 Rh"}}, "at_the_top": {"bonds_to_the_slab_Å": {"N4–Si(s)": [1.79], "H5–Rh(s)": [1.83]}, "own_bonds_Å": {"C1–H2": 1.1, "C1–H3": 1.1, "C1–N4": 1.28}, "bader_charge_e": -0.5, "bader_charges_e": {"C1": 0.67, "H2": 0.05, "H3": 0.06, "N4": -1.45, "H5": 0.17}, "work_function_eV": {"clean": 4.84, "with_it": 4.43}, "d_band_centre_of_the_bonded_atoms_when_clean_eV": -2.05, "largest_move_of_a_slab_atom_Å": 0.17, "wavenumbers_cm-1": "1128i 69 115 223 305 446 520 763 974 1108 1193 1428 1591 2944 3035", "structure_Å": "C1 0.00 0.00 2.94; H2 0.63 -0.84 3.27; H3 -0.26 0.76 3.69; N4 -0.41 0.11 1.74; H5 -0.46 1.29 0.92; Si(s) -0.08 -0.67 0.16; Rh(s) 0.18 1.64 -0.76"}}, "notes": ["No barrier was sought between the gas and its adsorbed state."], "run_times": ["a search for a fragment's poses with the learned potential PET-MAD (101 atoms): 180 s on 16 vCPUs (AMD EPYC).", "a search for a step's saddles with the learned potential PET-MAD (101 atoms): 506 s on 16 vCPUs (AMD EPYC).", "rev-vdW-DF2 search for a saddle and its ends in our DFT code, with the learned potential PET-MAD choosing the steps, 2 runs (101 atoms): 869 to 992 s each on 16 vCPUs (AMD EPYC, Intel Xeon).", "rev-vdW-DF2 relaxation of a slab in our DFT code (96 atoms): 34 s on 16 vCPUs (AMD EPYC).", "rev-vdW-DF2 single point on a slab in our DFT code, with a search for lower electronic states, 3 runs (96 to 101 atoms): 30 to 255 s each on 16 vCPUs (AMD EPYC).", "r²SCAN+rVV10 single point on a slab in our DFT code, with a search for lower electronic states, 2 runs (96 to 101 atoms): 138 to 447 s each on 16 vCPUs (AMD EPYC).", "optB88-vdW single point on a slab in our DFT code, with a search for lower electronic states, 2 runs (96 to 101 atoms): 26 to 61 s each on 16 vCPUs (AMD EPYC, Intel Xeon).", "RPBE single point on a slab in our DFT code, with a search for lower electronic states, 2 runs (96 to 101 atoms): 19 to 33 s each on 16 vCPUs (AMD EPYC).", "searches for saddles and their ends with a learned potential, and not DFT (101 atoms): 32 s on one shared H100.", "rev-vdW-DF2 force constants of an adsorbate by finite differences in our DFT code (101 atoms): 2,667 s on 16 vCPUs (Intel Xeon)."]}